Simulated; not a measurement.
{"formula": "Y2CoAl4Ge2", "space_group": "I4/mmm", "property": "orbital make-up of the electronic states", "method": {"name": "r²SCAN, with Löwdin's projections of the states", "program": "our DFT code", "known_error": "In our tests on 61 crystals, our DFT code and VASP agreed within 0.05 eV on a centre and 1 point on a share nine times in ten, but another choice of orbitals often changes a share by 10 to 60% of itself, and typically moves a centre by 0.1 eV, or by 0.3 for an early metal's d and 0.7 for a metal's p."}, "notes": ["Our DFT code projects the states on free atoms' orbitals, made orthogonal by Löwdin's method, and our own script averages over energy, so counts and shares are approximate.", "A shell's centre is the mean energy of the middle 80% of its filled states, over all its element's atoms, and its marks are the means around their 10% and 90% points. Its count includes its share of the bonds, so a formally empty shell has one too.", "Energies are from the Fermi level, and states are counted down to −12 eV, or −17 for Y 4d, Al 3p, Ge 4s and Ge 4p. A shell may have gaps between its marks, so its centre is a mean and needn't be a level. Weight in a distant band can pull a mark far out, and the centre too.", "Densities of states are of both spins, and are converged to about 5%, except beside narrow peaks and in dips. Those at the Fermi level are averaged over about 0.1 eV, so beside a steep edge they take in its tail.", "The rest of the states lies in shells that aren't named, such as most elements' outer s, or in no orbital, as between the atoms. Most metals' empty p shells aren't projected on, so their neighbours' counts and shares take in part of that weight.", "The d shell of Y is wide enough to take in part of the neighbours' states, so its weight in the filled states and at the Fermi level can be too high."], "structure": {"cell": {"a": 4.114, "c": 19.446}, "sites": [["Y", "4e", 0, 0, 0.1841], ["Co", "2a", 0, 0, 0], ["Al", "8g", 0, 0.5, 0.0653], ["Ge", "4e", 0, 0, 0.3374]], "relaxed_in": "r²SCAN", "starting_structure": "a calculated one, made by putting other elements into a structure from the Materials Project or the Crystallography Open Database and relaxing it with the learned potential PET-OMat"}, "values": {"filled_shells": {"Y 4d": {"electrons_per_atom": 2.3, "centre_eV": -2.61, "lower_mark_eV": -7.3, "upper_mark_eV": -0.4}, "Co 3d": {"electrons_per_atom": 8.1, "centre_eV": -2.02, "lower_mark_eV": -3.5, "upper_mark_eV": -1.2}, "Al 3p": {"electrons_per_atom": 2.1, "centre_eV": -4.02, "lower_mark_eV": -8.9, "upper_mark_eV": -1.2}, "Ge 4s": {"electrons_per_atom": 1.3, "centre_eV": -8.89, "lower_mark_eV": -10.5, "upper_mark_eV": -4.9}, "Ge 4p": {"electrons_per_atom": 3.0, "centre_eV": -3.0, "lower_mark_eV": -5.8, "upper_mark_eV": -1.2}}, "states_at_the_fermi_level_per_eV_per_atom": 0.2, "mean_states_per_eV_per_atom_in_ranges_from_the_fermi_level": {"−1.5 to 0 eV": 0.37, "−0.3 to 0 eV": 0.22, "0 to 0.3 eV": 0.23, "0 to 1.5 eV": 0.33}, "shares_at_the_fermi_level_percent": {"Y 4d": 49, "Al 3p": 18, "Co 3d": 15, "Ge 4p": 9, "the rest": 8}, "states_at_the_fermi_level_per_eV_per_atom_of_its_element": {"Y 4d": 0.44, "Co 3d": 0.27, "Al 3p": 0.08, "Ge 4s": 0.004, "Ge 4p": 0.084}}, "ground_state": {"method": "r²SCAN", "program": "our DFT code", "energy_above_hull_meV_per_atom": 0, "magnetic_order": "none"}, "notes_on_the_results": {"notes": ["Within 1.5 eV of the Fermi level the density of states, per eV and atom and averaged over about 0.1 eV, is highest (0.84) at the lower end of that range. Within 1.5 eV of the Fermi level it is lowest (0.19) at −0.05 eV."]}, "run_times": {"this_property": ["Our DFT code, r²SCAN single point with density of states (9 atoms, 9×9×9 k-mesh, 16×16×16 k-mesh for the density of states): 16 s on 16 vCPUs (AMD EPYC)."]}}